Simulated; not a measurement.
{"formula": "AlAs", "space_group": "F-43m", "property": "a dopant's or impurity's charge states, levels and formation energy", "of": {"defect": "Mn on Al's site"}, "series": ["Guests on Al's site in AlAs (F-43m)", "Mn on Al's site in different crystals"], "results": {"r²SCAN": {"method": {"name": "r²SCAN supercell at one k-point, searched from several starting structures in PBEsol, corrected for its size, and set against HSE06's band edges, with the energies of the states that are stable or nearly so from a larger supercell of 128 atoms", "program": "VASP 6.6.1 for the supercells and the alignment of the band edges, and our DFT code for the host's permittivities, gap in HSE06 and competing phases, with our own scripts for the search, the relaxations and the size correction", "known_error": "As it's run here, against 45 measured levels of 3d metals on a site (19 in Si or Ge), this method was 0.21 eV off on average, or 17% of the gap (101% at worst), and mostly too high, where guessing mid-gap is 24% off. Any that it didn't find in the gap (8) count as at its edge. That missed our pass mark, since it often mistook the change from one guest to another. As it's run here, 30 levels of 3d metals were 0.19 eV from measured ones on average, or 22% of their mean depth, and mostly too high. Any that it didn't find in the gap (1) count as at its edge. The tests of the method as it's run here weren't blind: the calculation, and our rules for which values count, were refined after results on those cases had been seen, though nothing was fitted to them. With earlier builds and no larger supercell, a blind test passed our mark on 28 levels of Ti to Cu, nearly all in tetrahedral semiconductors, whose depths were 0.18 eV from measured ones on average (21% of the mean depth), though both in gaps of over 3.5 eV were 0.8 eV too high. Formation energies were checked only for 8 interstitial 3d metals in Si, and were 0.43 eV (16%) from measured ones on average, and mostly too low.", "formation_energies": "They are VASP's, all shifted by under 0.01 eV, which is our DFT code's difference from it on single points at a charge of −1, each with its own elements. That is because VASP's PAW files here are lighter."}, "values": {"host_band_gap_in_HSE06_eV": 2.09, "stable_charges": [0, -1], "further_charges_may_be_stable": true, "transition_levels": [{"charges": "0/-1", "above_valence_band_eV": 0.71, "below_conduction_band_eV": 1.38}], "formation_energy_with_fermi_level_at_valence_band_top_eV": {"0": 1.09, "-1": 1.8, "-2": 4.78}, "formation_energy_with_fermi_level_in_mid_gap_eV": 0.75, "growth_for_these_energies": {"favours_the_defect": "most", "chemical_potentials_from_elements_at_0_K_eV": {"Mn": -0.51, "Al": -0.73}, "in_equilibrium_with": ["solid MnAs from the Materials Project"]}, "unpaired_electrons": {"0": 4, "-1": 5}}, "bader_charges": {"method": "Bader's partition of r²SCAN's density in our DFT code, on VASP's structures and spins, in units of e. They are usually much smaller than formal charges.", "by_the_cell's_charge": {"0": {"guest": 0.95, "atom_that_it_replaces": 2.11, "nearest_neighbours": [{"element": "As", "count": 4, "mean_charge": -1.85, "in_the_perfect_crystal": -2.11}]}, "−1": {"guest": 0.95, "atom_that_it_replaces": 2.11, "nearest_neighbours": [{"element": "As", "count": 4, "mean_charge": -1.98, "in_the_perfect_crystal": -2.11}]}}}, "second_code": {"method": "Our DFT code repeated the stable states in r²SCAN as single points on VASP's structures and spins, with its own PAW files and its own energies of the elements. It then searched each for a lower electronic state, with the spin free and the atoms held. The structures, the band edges, any change in a larger supercell and any hydrogen-like estimate are taken from the first calculation, so those aren't checked.", "levels_above_valence_band": {"(0/−1)": {"VASP_eV": 0.71, "dft_eV": 0.71, "difference_as_percent_of_the_gap": 0.0}}, "formation_energy_from_the_elements_in_mid_gap": {"VASP_eV": 0.97, "dft_eV": 0.97, "difference_as_percent": 0.3}, "search_by_charge": {"0": "It found no state more than 0.05 eV lower.", "−1": "It found no state more than 0.05 eV lower."}}}, "HSE06": {"method": {"name": "HSE06 supercell at one k-point, with the atoms relaxed from where r²SCAN left them after a search in PBEsol, and corrected for its size, with r²SCAN's changes of energy in a larger supercell of 128 atoms", "program": "Our DFT code, after the semilocal runs in VASP 6.6.1, with our own scripts for the search, the relaxations and the size correction", "known_error": "As it's run here, against 45 measured levels of 3d metals on a site (19 in Si or Ge), this method was 0.18 eV off on average, or 16% of the gap (101% at worst), where guessing mid-gap is 24% off. Any that it didn't find in the gap (7) count as at its edge. That missed our pass mark, since it often mistook the change from one guest to another. As it's run here, 30 levels of 3d metals were 0.18 eV from measured ones on average, or 21% of their mean depth. Any that it didn't find in the gap (5) count as at its edge. The tests of the method as it's run here weren't blind: the calculation, and our rules for which values count, were refined after results on those cases had been seen, though nothing was fitted to them."}, "values": {"host_band_gap_eV": 2.09, "stable_charges": [1, 0, -1], "transition_levels": [{"charges": "+1/0", "above_valence_band_eV": 0.04, "below_conduction_band_eV": 2.05}, {"charges": "0/-1", "above_valence_band_eV": 0.48, "below_conduction_band_eV": 1.61}], "capture_of_a_carrier": {"charge_before": 0, "captures": "electron", "zero_phonon_line_eV": 1.61, "relaxation_energy_eV": 0.17, "mean_phonon_energy_meV": 39, "huang_rhys_factor": 4.2, "classical_barrier_to_nonradiative_capture_eV": 3.14, "emission_peak_if_radiative_eV": 1.45, "emission_width_at_300_K_eV": 0.24}}}, "DD-RSH-CAM": {"method": {"name": "DD-RSH-CAM supercell at one k-point, with the atoms relaxed from where r²SCAN left them after a search in PBEsol, and corrected for its size, with r²SCAN's changes of energy in a larger supercell of 128 atoms", "program": "Our DFT code, after the semilocal runs in VASP 6.6.1, with our own scripts for the search, the relaxations and the size correction", "known_error": "As it's run here, against 42 measured levels of 3d metals on a site (19 in Si or Ge), this method was 0.23 eV off on average, or 19% of the gap (89% at worst), where guessing mid-gap is 24% off. Any that it didn't find in the gap (7) count as at its edge. That missed our pass mark, since it often mistook the change from one guest to another. It gave no value for 3 more. As it's run here, 27 levels of 3d metals were 0.44 eV from measured ones on average, or 51% of their mean depth. We count that as a miss. Any that it didn't find in the gap (7) count as at its edge. It gave no value for 3 more, which may be the harder ones. The tests of the method as it's run here weren't blind: the calculation, and our rules for which values count, were refined after results on those cases had been seen, though nothing was fitted to them."}, "values": {"stable_charges": null, "transition_levels": null}}}, "formation_energy_from_the_elements_in_mid_gap": {"about": "The guest comes from its element at 0 K, and any atom that it replaces returns to its own, so no compound limits their chemical potentials. The Fermi level is in the middle of HSE06's gap, and each method has its own lowest charge there. The elements have r²SCAN's structures and magnetic orders in each method, but for weak moments and moves worth under 0.05 eV, and any change that r²SCAN found in a larger supercell is added in each. Unless it's noted otherwise, the r²SCAN and rev-vdW-DF2 values are VASP's, shifted by our DFT code's difference from it on single points in r²SCAN. The HSE06 value comes from the same code and supercells as its levels, with no dispersion forces. The rev-vdW-DF2 value comes from single points in VASP on r²SCAN's structures and spins, at each charge within 0.5 eV of the lowest in r²SCAN. HSE06's and rev-vdW-DF2's formation energies haven't been checked against measurements. HSE06's value rests on elemental Mn, and a hybrid is poorly suited to a magnetic metal.", "r²SCAN": {"program": "VASP, shifted towards our DFT code", "charge": -1, "energy_eV": 0.97}, "HSE06": {"program": "our DFT code", "charge": -1, "energy_eV": 0.41, "by_charge_with_fermi_level_at_valence_band_top_eV": {"+1": 0.94, "0": 0.98, "−1": 1.46}}, "rev-vdW-DF2": {"program": "VASP, shifted towards our DFT code", "charge": -1, "energy_eV": 1.68}, "agreement": {"on_the_sign": "they agree", "spread_eV": 1.27, "spread_as_percent_of_the_mean_size": 125}}, "explaining_quantities": {"about": "These are for the first supercell, and the charges that came out stable, except those whose energy is only an estimate. Each functional relaxes from the last one's structure, and stops once it's predicted to gain under 8 meV more (16 in r²SCAN, after its first step), so distances may be a few hundredths of an Å off its own minimum, or still the last one's. One k-point can split bonds that should be equal, by as much as 6% for a soft centre in a narrow gap, and so a splitting of that size doesn't show a real distortion. A guest's move off its site may be false too. Orbitals are Kohn–Sham ones at the supercell's one k-point, which misses the band edges, and count from that functional's own valence-band top with no correction for the cell's charge, so they aren't transition levels. The nearest atoms needn't all be bonded.", "host_band_edges_on_r²SCAN's_structure_with_the_mean_potentials_aligned": {"r²SCAN": {"valence_band_top_eV": 0.0, "conduction_band_bottom_eV": 1.81}, "HSE06": {"valence_band_top_eV": -0.24, "conduction_band_bottom_eV": 1.85}}, "host_static_permittivity_in_r²SCAN_principal_values": [10.2, 10.2, 10.2], "r²SCAN": {"moments_and_shares": "within VASP's atomic spheres", "nearest_atoms_of_the_replaced_atom_Å": {"As": [2.46, 2.46, 2.46, 2.46]}, "by_charge": {"0": {"nearest_atoms_Å": {"As": [2.48, 2.49, 2.49, 2.49]}, "guest_off_its_site_Å": 0.03, "largest_move_of_a_host_atom_Å": 0.07, "the_cell's_moment_μB": 4, "moment_on_the_guest_μB": 4.03, "highest_filled_orbital": {"eV": 0.13, "percent_on_the_guest": 29}, "lowest_empty_orbital": {"eV": 0.48, "percent_on_the_guest": 27}}, "-1": {"nearest_atoms_Å": {"As": [2.5, 2.5, 2.51, 2.51]}, "guest_off_its_site_Å": 0.03, "largest_move_of_a_host_atom_Å": 0.06, "the_cell's_moment_μB": 5, "moment_on_the_guest_μB": 4.25, "highest_filled_orbital": {"eV": 0.48, "percent_on_the_guest": 29}, "lowest_empty_orbital": {"eV": 2.35, "percent_on_the_guest": 28}}}}, "HSE06": {"moments_and_shares": "Hirshfeld's and Voronoi's, in our DFT code", "nearest_atoms_of_the_replaced_atom_Å": {"As": [2.46, 2.46, 2.46, 2.46]}, "by_charge": {"+1": {"nearest_atoms_Å": {"As": [2.49, 2.5, 2.53, 2.53]}, "guest_off_its_site_Å": 0.01, "largest_move_of_a_host_atom_Å": 0.08, "the_cell's_moment_μB": 3, "moment_on_the_guest_μB": 4.16, "highest_filled_orbital": {"eV": -0.19, "percent_on_the_guest": 2}, "lowest_empty_orbital": {"eV": 0.38, "percent_on_the_guest": 16}}, "0": {"nearest_atoms_Å": {"As": [2.49, 2.5, 2.53, 2.53]}, "guest_off_its_site_Å": 0.02, "largest_move_of_a_host_atom_Å": 0.1, "the_cell's_moment_μB": 4, "moment_on_the_guest_μB": 4.33, "highest_filled_orbital": {"eV": -0.05, "percent_on_the_guest": 14}, "lowest_empty_orbital": {"eV": 0.67, "percent_on_the_guest": 14}}, "-1": {"nearest_atoms_Å": {"As": [2.51, 2.51, 2.52, 2.52]}, "guest_off_its_site_Å": 0.02, "largest_move_of_a_host_atom_Å": 0.06, "the_cell's_moment_μB": 5, "moment_on_the_guest_μB": 4.5, "highest_filled_orbital": {"eV": 0.26, "percent_on_the_guest": 12}, "lowest_empty_orbital": {"eV": 2.67, "percent_on_the_guest": 4}}}}, "DD-RSH-CAM": {"moments_and_shares": "Hirshfeld's and Voronoi's, in our DFT code", "nearest_atoms_of_the_replaced_atom_Å": {"As": [2.46, 2.46, 2.46, 2.46]}, "by_charge": {"+1": {"is_settled": false, "nearest_atoms_Å": {"As": [2.54, 2.57, 2.61, 2.61]}, "guest_off_its_site_Å": 0.0, "largest_move_of_a_host_atom_Å": 0.15, "the_cell's_moment_μB": 3, "moment_on_the_guest_μB": 4.5, "highest_filled_orbital": {"eV": -0.18, "percent_on_the_guest": 1}, "lowest_empty_orbital": {"eV": 0.47, "percent_on_the_guest": 12}}, "0": {"is_settled": false, "nearest_atoms_Å": {"As": [2.54, 2.54, 2.58, 2.58]}, "guest_off_its_site_Å": 0.02, "largest_move_of_a_host_atom_Å": 0.14, "the_cell's_moment_μB": 4, "moment_on_the_guest_μB": 4.59, "highest_filled_orbital": {"eV": -0.07, "percent_on_the_guest": 11}, "lowest_empty_orbital": {"eV": 0.8, "percent_on_the_guest": 10}}, "-1": {"is_settled": false, "nearest_atoms_Å": {"As": [2.54, 2.54, 2.55, 2.55]}, "guest_off_its_site_Å": 0.02, "largest_move_of_a_host_atom_Å": 0.1, "the_cell's_moment_μB": 5, "moment_on_the_guest_μB": 4.69, "highest_filled_orbital": {"eV": 0.19, "percent_on_the_guest": 8}, "lowest_empty_orbital": {"eV": 2.82, "percent_on_the_guest": 2}}}}}, "structure": {"host": {"relaxed_in": "r²SCAN", "relaxed_by": "our DFT code", "cell": {"a": 5.679}, "sites": [["Al", "4a", 0, 0, 0], ["As", "4c", 0.25, 0.25, 0.25]], "starting_structure": "a measured one from the Crystallography Open Database"}, "defect_in_r²SCAN": {"supercell_vectors_Å": [[-8.518, 0.0, 8.518], [0.0, 8.518, 8.518], [-8.518, 8.518, 0.0]], "the_16_nearest_atoms_from_the_guest_by_charge_Å": {"0": [["As", 1.42, 1.45, 1.43], ["As", -1.43, 1.44, -1.43], ["As", 1.41, -1.46, -1.44], ["As", -1.43, -1.46, 1.42], ["Al", 2.81, 0.05, -2.83], ["Al", -2.83, 0.05, 2.81], ["Al", 2.83, 0.04, 2.83], ["Al", 2.84, -2.84, 0.01], ["Al", 0.01, -2.84, 2.85], ["Al", -2.84, 0.05, -2.85], ["Al", 2.82, 2.88, 0.01], ["Al", -2.86, -2.83, -0.03], ["Al", 0.01, 2.88, 2.82], ["Al", -2.83, 2.87, -0.03], ["Al", -0.03, -2.84, -2.87], ["Al", -0.03, 2.87, -2.84]], "-1": [["As", 1.45, -1.43, -1.46], ["As", -1.46, -1.43, 1.45], ["As", 1.43, 1.47, 1.43], ["As", -1.44, 1.47, -1.44], ["Al", 2.83, -2.82, -0.03], ["Al", -0.03, -2.82, 2.83], ["Al", 2.83, 0.05, 2.83], ["Al", 0.02, -2.81, -2.84], ["Al", -2.84, -2.82, 0.02], ["Al", -2.83, 0.05, -2.83], ["Al", 2.83, 0.0, -2.84], ["Al", -2.84, 0.0, 2.83], ["Al", 0.02, 2.86, 2.83], ["Al", 2.83, 2.86, 0.02], ["Al", -2.84, 2.86, -0.03], ["Al", -0.03, 2.86, -2.84]]}}}, "notes": {"on all the methods": ["Charges from +4 to −2 were calculated, in a supercell of 54 atoms whose images lie 12.0 Å apart. There, at one mean-value k-point, away from Γ, VASP relaxed 51 defect structures with PBEsol, and then, with r²SCAN, the best at each charge that the defect held. A relaxation stops, often at its first step in the second functional, once it is predicted to gain under 4 meV more in the first or 8 meV in the second (16 after its first step), and that gain is counted. One that runs out of steps may have up to 50 meV left. The size correction (after Kumagai and Oba) uses a static permittivity of 10.3. Of the structures in PBEsol, 16 began from random distortions, at charges of +2, +1, 0 and −1. Where PBEsol left other forms near the best there, the lowest few were relaxed in r²SCAN too. That stage found no clearly lower state that is counted.", "Every value leaves out spin–orbit coupling, which in r²SCAN narrows the host's gap by 0.09 eV (5%).", "The host was relaxed with its symmetry kept. On a coarser k-mesh that both codes took, VASP's gap with the supercell's PAW files differs from our DFT code's in HSE06 by +0.011 eV (+0.5%), and in DD-RSH-CAM by +0.055 eV (+2.5%). The conduction-band bottom is set by our DFT code's gap, so depths below it from VASP's cells would change by as much against VASP's own.", "DD-RSH-CAM's share of exact exchange comes from the electronic permittivity in r²SCAN, and wasn't made self-consistent. Fitted to the screening in the random-phase approximation on r²SCAN's bands, its inverse range is 1.19 Å⁻¹.", "The search can still miss a lower structure. In 91 settled defects of a random sample, twelve further random starting structures at each charge that they held lowered the least energy at some Fermi level by over 0.1 eV in 11, in r²SCAN's first supercell. The median of those falls was 0.4 eV (17% of the gap), and the largest 1.9 eV. Counting unstable charges too, 27 of 424 states fell by over 0.1 eV. This record's values include no such further random structures.", "To scale any error here, 0.1 eV is 4.8% of this crystal's gap in HSE06. The tests and other runs of ours that the methods' notes cite mostly used earlier builds of the programs."], "on r²SCAN": ["Aligned by the mean electrostatic potential, HSE06's valence-band top lies 0.24 eV below r²SCAN's, and its conduction-band bottom 0.05 eV above r²SCAN's, whose gap is 1.81 eV with the supercell's settings. Unless it is said below, a deep level stays put while those edges move, so its depth changes by that edge's shift.", "With r²SCAN, VASP also relaxed the states that are stable or nearly so in a larger supercell, of 128 atoms whose images lie 16.1 Å apart, and corrected them likewise. That changed their energies by +0.06 eV at +1, +0.09 eV at 0 and −0.03 eV at −1. The results include those changes, while the structures and the relaxation that follows a capture are the first cell's. Any other charge takes the change of the nearest one that was repeated. Counting from the valence-band top, the first cell alone gave (0/−1) at 0.83 eV. A still larger cell might move (0/−1) by up to as much again, either way.", "No positive state was found to be stable in the gap (though the crossing (+2/0) lies only 0.20 eV inside the valence band).", "At a charge of 0, with four unpaired electrons and 91% of the atoms' spin on one Mn, it has 4 As at 2.49 Å, where Al had 4 As at 2.46 Å. At a charge of −1, with five unpaired electrons and 97% of the atoms' spin on one Mn, it has 4 As at 2.50 Å, where Al had 4 As at 2.46 Å.", "Of that relaxation, 0.04 eV is the correction for the cell's size, mostly for the ions' polarisation beyond it. The motion and its forces are only those within the cell. By the forces that set off that motion, the phonons' mean energy is 40 meV, and so the Huang–Rhys factor is 4.2. That makes the band 0.19 eV wide at half its height in the cold, and 0.24 eV at 300 K. The two states' parabolas cross 2.2 eV up, which is the classical barrier to capture without light. Any error in HSE06's gap passes into these energies. Stiff modes rule the phonons' mean energy, so the Huang–Rhys factor is a lower bound. This isn't the light of a transition within Mn's own d or f shells, which wasn't calculated. In our tests of an earlier version of this method in GaN, emission peaks were 0.15 to 0.9 eV too low, or 4 to 26% of its gap.", "Where Mn has a partly filled d or f shell, its levels are less sure, since r²SCAN misplaces such a shell. At a charge of +2 a state with four unpaired electrons lay lowest in PBEsol, but had some of its charge in a band. So the one that was kept, with two unpaired electrons, may be an excited state, and that charge more stable than it seems.", "These further numbers aren't settled. A state at a charge of +1 isn't counted, since a carrier is too loosely held for this method to be trusted on its energy. If it is counted, then by r²SCAN's own states, at +4, +2, +1, 0, −1 and −2, (+1/0) lies 0.01 eV above the valence-band top. A carrier in a wide orbital is counted from its band edge there, and moves with it from r²SCAN to HSE06. The energy of so spread a hole depends on the cell. At its one k-point, the perfect crystal's highest filled level lies 0.07 eV below the valence-band top.", "No formation energy is given at a charge of +4, where the spin that lay lowest in PBEsol had some of its charge in a band, so that the one that was kept may be an excited state.", "With the Fermi level less than 0.29 eV below the conduction-band bottom its energy is below zero, so it would form until it had pushed the Fermi level back.", "At a charge of +2 and −2, where it isn't stable, the last carriers may be the band's own, which only so small a cell holds near the defect.", "The chemical potentials rest on energies at 0 K in r²SCAN, by our DFT code, of the elements, the host and any competing phases, each relaxed within its symmetry and searched for lower magnetic states in small cells. Those phases were picked from lists of known and predicted crystals by earlier calculations and learned potentials' estimates, so one may have been missed. Unmeasured cells that seem to be only the host with a little of the guest weren't counted.", "The formation energy depends only on the difference between the two chemical potentials, and other pairs may give the same.", "Only the nearest neighbours are listed, so longer bonds may be left out."], "on HSE06": ["Our DFT code then relaxed the perfect cell and eight of the defect's structures in HSE06, on the same lattice. The perfect cell's atoms hardly moved. The valence-band top is the perfect cell's highest level, moved by HSE06's step from its k-point to the true top, and the gap of 2.1 eV is HSE06's by our DFT code.", "At each structure's end our DFT code searched for a lower electronic state, with the net spin free. The atoms were held in that search, so it can miss a state that is lower only once they have moved. At a charge of +2 it found a state 0.03 eV lower, with a net moment of 4.0 μB, which isn't counted, since a carrier is in a band or a wide orbital there, which gains too much by exchange with itself in so small a cell.", "With r²SCAN, VASP also relaxed the states that are stable or nearly so in a larger supercell, of 128 atoms whose images lie 16.1 Å apart, and corrected them likewise. That changed their energies by +0.06 eV at +1, +0.09 eV at 0 and −0.03 eV at −1. HSE06 wasn't run in that cell, and its energies at those charges are given the same changes. A still larger cell might move a level by up to as much again, either way. Any other charge takes the change of the nearest one that was repeated.", "As the Fermi level rises through the gap, the defect's charge goes from +1 to 0, then −1. (+1/0) lies 0.04 eV above the valence-band top and 2.05 eV below the conduction-band bottom. (0/−1) lies 0.48 eV above the valence-band top and 1.61 eV below the conduction-band bottom.", "Counting from the valence-band top, the study from r²SCAN's energies, in the same gap, has (0/−1) at 0.71 eV.", "At a charge of +1, with three unpaired electrons and 78% of the atoms' spin on one Mn, it has 4 As at 2.49 to 2.53 Å, where Al had 4 As at 2.46 Å. At a charge of 0, with four unpaired electrons and 87% of the atoms' spin on one Mn, it has 4 As at 2.49 to 2.53 Å, where Al had 4 As at 2.46 Å. At a charge of −1, with five unpaired electrons and 90% of the atoms' spin on one Mn, it has 4 As at 2.51 Å, where Al had 4 As at 2.46 Å.", "In HSE06 some of the charge is in a band at a charge of +4 and −2, so those are left out.", "The defect's own relaxation in HSE06 gained 0.11 eV at +2, 0.05 eV at +1, 0.02 eV at 0 and 0.01 eV at −1.", "At a charge of 0 the defect can capture an electron from the conduction-band bottom, which frees 1.61 eV. The atoms then move, by 1.3 amu^½ Å in mass-weighted distance, and give 0.17 eV to phonons, so the emission peaks at 1.45 eV. Of that relaxation, 0.04 eV is the correction for the cell's size, mostly for the ions' polarisation beyond it. The motion and its forces are only those within the cell. By the forces that set off that motion, the phonons' mean energy is 39 meV, and so the Huang–Rhys factor is 4.2. That makes the band 0.19 eV wide at half its height in the cold, and 0.24 eV at 300 K. The two states' parabolas cross 3.1 eV up, which is the classical barrier to capture without light. Any error in HSE06's gap passes into these energies. Stiff modes rule the phonons' mean energy, so the Huang–Rhys factor is a lower bound. This isn't the light of a transition within Mn's own d or f shells, which wasn't calculated. This hybrid's light, as it's calculated here, wasn't checked against measurement.", "Where Mn has a partly filled d or f shell, its levels are less sure, since its starting structures and spins come from semilocal functionals, and a hybrid too can misplace such a shell.", "The level (+1/0) lies so near the valence-band top that the charge +1 may not be stable.", "Only the nearest neighbours are listed, so longer bonds may be left out."], "on DD-RSH-CAM": ["Our DFT code then relaxed the perfect cell and eight of the defect's structures in DD-RSH-CAM, on the same lattice. The perfect cell's atoms hardly moved. The valence-band top is the perfect cell's highest level, moved by DD-RSH-CAM's step from its k-point to the true top, and the gap of 2.2 eV is DD-RSH-CAM's by our DFT code. DD-RSH-CAM's share of exact exchange falls from 100% at short range to 12% at long range, which is the inverse of the crystal's electronic permittivity, and is half way between at 0.4 Å.", "At each structure's end our DFT code searched for a lower electronic state, with the net spin free. The atoms were held in that search, so it can miss a state that is lower only once they have moved. For the states that count it found none more than 0.03 eV lower.", "With r²SCAN, VASP also relaxed the states that are stable or nearly so in a larger supercell, of 128 atoms whose images lie 16.1 Å apart, and corrected them likewise. That changed their energies by +0.06 eV at +1, +0.09 eV at 0 and −0.03 eV at −1. DD-RSH-CAM wasn't run in that cell, and its energies at those charges are given the same changes. A still larger cell might move a level by up to as much again, either way. Any other charge takes the change of the nearest one that was repeated.", "Its levels in DD-RSH-CAM aren't settled, since at a charge of +1 and 0 a carrier has a wide orbital, which in so small a cell gains up to 0.2 eV too much by exchange with itself.", "Counting from the valence-band top, the study from r²SCAN's energies, in HSE06's gap of 2.1 eV, has (0/−1) at 0.71 eV.", "These further numbers aren't settled. By DD-RSH-CAM's own states, at +4, +2, +1, 0, −1 and −2, (+1/0) lies 0.09 eV above the valence-band top, and (0/−1) lies 0.50 eV above the valence-band top. The energy of so spread a hole depends on the cell. At its one k-point, the perfect crystal's highest filled level lies 0.13 eV below the valence-band top, and the hole gains up to 0.21 eV by exchange with itself."]}, "run_times": ["HSE06 single point, with a search for lower states, in our DFT code (54 atoms): 12 s on one H200.", "HSE06 relaxation, with a search for lower states, in our DFT code (54 atoms): 13 s on one H200.", "HSE06 band edges of the host in our DFT code (2 atoms): 5 s on 16 vCPUs (AMD EPYC).", "HSE06 relaxation, with a search for lower states, in our DFT code, 8 runs (54 atoms): 379 to 1,818 s each on 8 vCPUs (AMD EPYC, Intel Xeon).", "DD-RSH-CAM single point, with a search for lower states, in our DFT code (54 atoms): 23 s on one H200.", "DD-RSH-CAM relaxation, with a search for lower states, in our DFT code (54 atoms): 17 s on one H200.", "DD-RSH-CAM band edges of the host in our DFT code (2 atoms): 7 s on 16 vCPUs (AMD EPYC).", "DD-RSH-CAM relaxation, with a search for lower states, in our DFT code, 8 runs (54 atoms): 455 to 1,850 s each on 8 vCPUs (AMD EPYC, Intel Xeon).", "HSE06 single point, with a search for lower states, in our DFT code (54 atoms): 148 s on 8 vCPUs (AMD EPYC).", "HSE06 single point of a reference in our DFT code, 2 runs (1 to 29 atoms): 7 to 716 s each on 8 vCPUs (AMD EPYC).", "r²SCAN single point, with a search for lower states, in our DFT code, 3 runs (54 atoms): 71 to 320 s each on 8 vCPUs (Intel Xeon).", "r²SCAN single point of a reference in our DFT code, 2 runs (1 to 29 atoms): 4 to 75 s each on 8 vCPUs (AMD EPYC)."]}